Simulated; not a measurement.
{"formula": "GaTiSe3", "space_group": "Pnma", "property": "band gap and magnetic moments under pressure", "method": {"name": "r²SCAN+rVV10, from cells of slightly less and more volume with the shape and atoms relaxed, at 0 K", "program": "dft", "known_error": "In our tests of r²SCAN on nine mostly stiff crystals without moments, the gap's dE/d ln V was on average 1.0 eV from the measured one and its dE/dP 7 meV per GPa, though a soft crystal's error per GPa can be many times that, and those tests say nothing of a magnet's slopes."}, "notes": ["The remaining notes are on the crystal's structure and ground state.", "r²SCAN+rVV10 can choose the wrong magnetic order, or give one to a crystal that really has none."], "caution": "Some of these results are doubtful; see the notes after them.", "structure": {"cell": {"a": 10.404, "b": 3.723, "c": 12.531}, "sites": [["Ga", "4c", 0.2081, 0.25, 0.2106], ["Ti", "4c", 0.4213, 0.25, 0.9025], ["Se", "4c", 0.2551, 0.25, 0.3961], ["Se", "4c", 0.4055, 0.25, 0.1043], ["Se", "4c", 0.4303, 0.25, 0.6798]], "relaxed_in": "r²SCAN+rVV10", "starting_structure": "a calculated one from the Open Quantum Materials Database"}, "values": {"gap_slope_with_pressure_meV_per_GPa": null, "gap_slope_with_log_volume_eV": null, "least_direct_gap_slope_with_log_volume_eV": -0.43, "log_moment_slope_with_log_volume": 0.61, "hydrostatic_bulk_modulus_GPa": 31.9}, "ground_state": {"method": "r²SCAN+rVV10", "program": "dft", "energy_above_hull_meV_per_atom": 58, "band_gap_eV": 0.08, "magnetic_order": "antiferromagnetic"}, "notes_on_the_results": {"notes": ["With 1% less and more volume (steps of 0.01 in ln V), and the shape and atoms relaxed, in the same magnetic order, the pressure changes by +0.33 and −0.31 GPa, which is a bulk modulus of 31.9 GPa. Each 1% of volume changes a by 0.26%, b by 0.25% and c by 0.49%.", "The r²SCAN+rVV10 gap changes by +8 meV when squeezed and by −18 meV when stretched. Those make no single slope. The squeezed side alone gives a dE/d ln V of −0.80 eV and the stretched side −1.80, and neither counts as a result.", "The least direct gap changes by +3 meV when squeezed and by −6 meV when stretched, so its dE/d ln V is −0.43 eV and its dE/dP is 13.6 meV per GPa. The two sides differ, so that slope is rough.", "The integral of the spin density's size, which is 0.22 μB per atom, changes by −0.58% when squeezed and by +0.65% when stretched, so d ln m/d ln V is 0.61.", "A slope of under 1 eV in the volume is within the method's error, so even its sign is unsure.", "The remaining notes are on the crystal's structure and ground state.", "Calculated moments can open a gap as narrow as this crystal's in one that is really a metal, as r²SCAN's do in TaSe₂, though a real gap may also be wider."]}, "run_times": {"this_property": ["r²SCAN+rVV10 relaxation in a fixed cell, 8 runs (20 atoms, 84 k-points, spin-polarised): from 23 s (2 steps) to 2.2 min (6 steps) on 16 vCPUs, summing to 11 min.", "r²SCAN+rVV10 single point with band energies, 3 runs (20 atoms, 84 k-points, bands at 100 k-points, spin-polarised): 49 to 96 s each on 16 vCPUs, summing to 3.6 min.", "Together these used 3.8 vCPU-hours."]}}